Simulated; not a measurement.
{"formula": "Ir2MoSi", "space_group": "P4/mmm", "property": "orbital make-up of the electronic states", "method": {"name": "r²SCAN, with Löwdin's projections of the states", "program": "our DFT code", "known_error": "In our tests on 61 crystals, our DFT code and VASP agreed within 0.05 eV on a centre and 1 point on a share nine times in ten, but another choice of orbitals often changes a share by 10 to 60% of itself, and typically moves a centre by 0.1 eV, or by 0.3 for an early metal's d and 0.7 for a metal's p."}, "notes": ["Our DFT code projects the states on free atoms' orbitals, made orthogonal by Löwdin's method, and our own script averages over energy, so counts and shares are approximate.", "A shell's centre is the mean energy of the middle 80% of its filled states, over all its element's atoms, and its marks are the means around their 10% and 90% points. Its count includes its share of the bonds, so a formally empty shell has one too.", "Energies are from the Fermi level, and states are counted down to −12 eV, or −17 for Mo 4d and Si 3p. A shell may have gaps between its marks, so its centre is a mean and needn't be a level. Weight in a distant band can pull a mark far out, and the centre too.", "Densities of states are of both spins, and are converged to about 5%, except beside narrow peaks and in dips. Those at the Fermi level are averaged over about 0.1 eV, so beside a steep edge they take in its tail.", "The rest of the states lies in shells that aren't named, such as most elements' outer s, or in no orbital, as between the atoms. Most metals' empty p shells aren't projected on, so their neighbours' counts and shares take in part of that weight.", "These states are calculated without spin–orbit coupling, which would split Ir 5d."], "caution": "The crystal's structure or ground state is in some doubt; see the notes after the results.", "values": {"filled_shells": {"Ir 5d": {"electrons_per_atom": 8.0, "centre_eV": -4.51, "lower_mark_eV": -7.5, "upper_mark_eV": -2.1}, "Mo 4d": {"electrons_per_atom": 5.2, "centre_eV": -3.23, "lower_mark_eV": -6.0, "upper_mark_eV": -1.0}, "Si 3p": {"electrons_per_atom": 2.7, "centre_eV": -6.81, "lower_mark_eV": -10.8, "upper_mark_eV": -2.5}}, "states_at_the_fermi_level_per_eV_per_atom": 0.24, "mean_states_per_eV_per_atom_in_ranges_from_the_fermi_level": {"−1.5 to 0 eV": 0.31, "−0.3 to 0 eV": 0.17, "0 to 0.3 eV": 0.52, "0 to 1.5 eV": 0.85}, "shares_at_the_fermi_level_percent": {"Mo 4d": 47, "Ir 5d": 36, "Si 3p": 5, "the rest": 11}, "states_at_the_fermi_level_per_eV_per_atom_of_its_element": {"Ir 5d": 0.17, "Mo 4d": 0.45, "Si 3p": 0.05}}, "structure": {"cell": {"a": 2.811, "c": 7.011}, "sites": [["Ir", "2g", 0, 0, 0.2894], ["Mo", "1c", 0.5, 0.5, 0], ["Si", "1d", 0.5, 0.5, 0.5]], "relaxed_in": "r²SCAN", "starting_structure": "a calculated one from the Alexandria database"}, "ground_state": {"method": "r²SCAN", "program": "our DFT code", "energy_above_hull_meV_per_atom": 75, "magnetic_order": "antiferromagnetic"}, "notes_on_the_results": {"notes": ["Within 1.5 eV of the Fermi level the density of states, per eV and atom and averaged over about 0.1 eV, is highest (1.25) at +0.50 eV. It stays above half of that from +0.18 to +1.33 eV. Within 1.5 eV of the Fermi level it is lowest (0.12) at −0.35 eV.", "The remaining notes are on the crystal's structure and ground state.", "Only some starts reach its moments, and DFT often gives such a metal moments that the real one lacks, so this one's may not be real."]}, "run_times": {"this_property": ["Our DFT code, r²SCAN single point with density of states (8 atoms, 405 k-points, 2,890-point k-mesh for the density of states, spin-polarised): 23 s on 16 vCPUs (Intel Xeon)."]}}